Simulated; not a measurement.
{"formula": "Ir3Si4", "space_group": "Pnma", "property": "Raman spectrum", "method": {"name": "harmonic modes at Γ, from force constants by perturbation theory in r²SCAN", "program": "The DFT code, with our own scripts for the modes and their symmetries", "known_error": "In our tests on 8 metals, half of 23 measured Raman lines were met within 2.1%, but three were 13 to 15% off."}, "notes": ["Only a few kinds of bond are examined in naming a mode's motion, so it may also stretch others.", "The lines' areas aren't calculated.", "The k-points can move a metal's low modes far: in our tests a denser mesh raised one by half in one metal, and made a large imaginary one real in another.", "The values leave out spin–orbit coupling."], "caution": "Some of these results are doubtful; see the notes after them.", "values": {"lines_allowed_by_symmetry": 42, "strongest_line_cm-1": null, "strongest_line_percent_of_area": null, "strongest_line_efficiency_1e-9_per_cm_per_sr": null, "total_efficiency_1e-9_per_cm_per_sr": null, "lines": [{"frequency_cm-1": 44, "symmetry": "B3g", "kinetic_energy_and_motion": "Ir 86%"}, {"frequency_cm-1": 49, "symmetry": "Ag", "kinetic_energy_and_motion": "Ir 86%"}, {"frequency_cm-1": 58, "symmetry": "B1g", "kinetic_energy_and_motion": "Ir 91%"}, {"frequency_cm-1": 82, "symmetry": "B2g", "kinetic_energy_and_motion": "Ir 91%"}, {"frequency_cm-1": 97, "symmetry": "B2g", "kinetic_energy_and_motion": "Ir 90%"}, {"frequency_cm-1": 97, "symmetry": "B3g", "kinetic_energy_and_motion": "Ir 99%"}, {"frequency_cm-1": 97, "symmetry": "B1g", "kinetic_energy_and_motion": "Ir 99%"}, {"frequency_cm-1": 102, "symmetry": "Ag", "kinetic_energy_and_motion": "Ir 98%"}, {"frequency_cm-1": 115, "symmetry": "B3g", "kinetic_energy_and_motion": "Ir 94%"}, {"frequency_cm-1": 119, "symmetry": "B1g", "kinetic_energy_and_motion": "Ir 94%"}, {"frequency_cm-1": 129, "symmetry": "B2g", "kinetic_energy_and_motion": "Ir 97%"}, {"frequency_cm-1": 140, "symmetry": "Ag", "kinetic_energy_and_motion": "Ir 94%"}, {"frequency_cm-1": 146, "symmetry": "B2g", "kinetic_energy_and_motion": "Ir 95%"}, {"frequency_cm-1": 156, "symmetry": "Ag", "kinetic_energy_and_motion": "Ir 99%"}, {"frequency_cm-1": 164, "symmetry": "Ag", "kinetic_energy_and_motion": "Ir 96%"}, {"frequency_cm-1": 170, "symmetry": "B2g", "kinetic_energy_and_motion": "Ir 96%"}, {"frequency_cm-1": 196, "symmetry": "B2g", "kinetic_energy_and_motion": "Ir 96%"}, {"frequency_cm-1": 198, "symmetry": "Ag", "kinetic_energy_and_motion": "Ir 97%"}, {"frequency_cm-1": 245, "symmetry": "B2g", "kinetic_energy_and_motion": "Si 92%; stretches Ir–Si"}, {"frequency_cm-1": 246, "symmetry": "Ag", "kinetic_energy_and_motion": "Si 93%; stretches Ir–Si"}, {"frequency_cm-1": 270, "symmetry": "Ag", "kinetic_energy_and_motion": "Si 97%; stretches Ir–Si"}, {"frequency_cm-1": 270, "symmetry": "B1g", "kinetic_energy_and_motion": "Si 96%; stretches Ir–Si"}, {"frequency_cm-1": 270, "symmetry": "B3g", "kinetic_energy_and_motion": "Si 96%; stretches Ir–Si"}, {"frequency_cm-1": 306, "symmetry": "B3g", "kinetic_energy_and_motion": "Si 91%; stretches Ir–Si"}, {"frequency_cm-1": 309, "symmetry": "B2g", "kinetic_energy_and_motion": "Si 92%; stretches Ir–Si"}, {"frequency_cm-1": 320, "symmetry": "B1g", "kinetic_energy_and_motion": "Si 96%; stretches Ir–Si"}, {"frequency_cm-1": 333, "symmetry": "Ag", "kinetic_energy_and_motion": "Si 97%; stretches Ir–Si"}, {"frequency_cm-1": 338, "symmetry": "B2g", "kinetic_energy_and_motion": "Si 97%; stretches Ir–Si"}, {"frequency_cm-1": 354, "symmetry": "Ag", "kinetic_energy_and_motion": "Si 96%; stretches Ir–Si"}, {"frequency_cm-1": 358, "symmetry": "B3g", "kinetic_energy_and_motion": "Si 96%"}, {"frequency_cm-1": 359, "symmetry": "B1g", "kinetic_energy_and_motion": "Si 96%; stretches Ir–Si"}, {"frequency_cm-1": 363, "symmetry": "Ag", "kinetic_energy_and_motion": "Si 99%; stretches Ir–Si"}, {"frequency_cm-1": 365, "symmetry": "B2g", "kinetic_energy_and_motion": "Si 94%; stretches Ir–Si"}, {"frequency_cm-1": 384, "symmetry": "B2g", "kinetic_energy_and_motion": "Si 96%; stretches Ir–Si"}, {"frequency_cm-1": 405, "symmetry": "B2g", "kinetic_energy_and_motion": "Si 99%"}, {"frequency_cm-1": 405, "symmetry": "Ag", "kinetic_energy_and_motion": "Si 99%"}, {"frequency_cm-1": 416, "symmetry": "Ag", "kinetic_energy_and_motion": "Si 94%; stretches Ir–Si"}, {"frequency_cm-1": 427, "symmetry": "B2g", "kinetic_energy_and_motion": "Si 98%; stretches Ir–Si"}, {"frequency_cm-1": 438, "symmetry": "B3g", "kinetic_energy_and_motion": "Si 95%; stretches Ir–Si"}, {"frequency_cm-1": 441, "symmetry": "B1g", "kinetic_energy_and_motion": "Si 95%; stretches Ir–Si"}, {"frequency_cm-1": 476, "symmetry": "Ag", "kinetic_energy_and_motion": "Si 95%; stretches Ir–Si"}, {"frequency_cm-1": 481, "symmetry": "B2g", "kinetic_energy_and_motion": "Si 95%; stretches Ir–Si"}], "optical_modes_by_where_symmetry_allows_them": {"Raman": "14Ag + 7B1g + 14B2g + 7B3g", "infrared": "13B1u + 6B2u + 13B3u", "neither Raman nor infrared": "7Au"}}, "structure": {"cell": {"a": 18.9, "b": 3.7, "c": 5.809}, "sites": [["Ir", "4c", 0.0314, 0.25, 0.1964], ["Ir", "4c", 0.1763, 0.25, 0.0012], ["Ir", "4c", 0.3262, 0.25, 0.107], ["Si", "4c", 0.1436, 0.25, 0.3884], ["Si", "4c", 0.27, 0.25, 0.7175], ["Si", "4c", 0.4092, 0.25, 0.4226], ["Si", "4c", 0.4503, 0.25, 0.9738]], "relaxed_in": "r²SCAN", "starting_structure": "a calculated one from the Materials Project"}, "ground_state": {"method": "r²SCAN", "program": "dft", "energy_above_hull_meV_per_atom": 0, "magnetic_order": "none"}, "notes_on_the_results": {"notes": ["In r²SCAN the crystal has no gap, so any laser would be in resonance.", "A separate calculation of its harmonic spectrum, by frozen waves, found no imaginary mode at its own wavevectors."]}, "run_times": {"this_property": ["r²SCAN DFPT Γ-point phonons with their ground state (28 atoms, 216 k-points): 1.7 h on 16 vCPUs (AMD EPYC)."]}}